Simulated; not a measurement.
{"formula": "Sr3WN4", "space_group": "Pmn2_1", "property": "Bader charges", "method": {"name": "r²SCAN, with Bader's analysis of the density", "program": "our DFT code", "known_error": "In our tests on over 100 crystals, our DFT code's and VASP's mean charges of an element differed by 0.01 e in the median, and by about 0.3 e at most, in perchlorates, where our DFT code's match a calculation with all the electrons."}, "notes": ["Sites are numbered by element in the order of the structure's list, and are given only where an element's atoms differ by 0.05 e or more.", "A Bader charge is not an oxidation state: in a salt it's usually smaller, and in an alloy it also counts how the atoms share the space.", "Our own script averages the atoms' charges, and gives any maximum of the density on a bond between two like atoms of a non-metal or metalloid to those atoms.", "The values leave out spin–orbit coupling.", "The remaining notes are on the crystal's structure and ground state.", "The gap in r²SCAN is typically 20 to 30% too narrow, by our tests."], "caution": "The crystal's structure or ground state is in some doubt; see the notes after the results.", "structure": {"cell": {"a": 7.922, "b": 6.885, "c": 5.69}, "sites": [["Sr", "2a", 0, 0.1437, 0], ["Sr", "4b", 0.2433, 0.3255, 0.4989], ["W", "2a", 0, 0.821, 0.4662], ["N", "2a", 0, 0.0878, 0.5459], ["N", "2a", 0, 0.8161, 0.142], ["N", "4b", 0.2023, 0.692, 0.5525]], "relaxed_in": "r²SCAN", "starting_structure": "a calculated one from the Open Quantum Materials Database"}, "values": {"mean_charges_e": {"Sr": 1.48, "W": 2.37, "N": -1.71}, "charges_of_unlike_sites_e": {"N1": -1.72, "N2": -1.64, "N3": -1.73}, "mean_basin_volumes_Å3": {"Sr": 19.7, "W": 13.3, "N": 20.7}}, "ground_state": {"method": "r²SCAN", "program": "our DFT code", "energy_above_hull_meV_per_atom": 49, "magnetic_order": "none"}, "notes_on_the_results": {"notes": ["The remaining notes are on the crystal's structure and ground state.", "The crystal lies 49 meV per atom above another structure of this formula, one built by analogy with a form of Sr₃MoN₄, in space group C2/c."]}, "run_times": {"this_property": ["Our DFT code, r²SCAN single point with Bader charges (16 atoms, 120 k-points): 29 s on 4 vCPUs (AMD EPYC)."]}}